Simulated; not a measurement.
{"series": "Ta(cyclo[CCHCHCHCH])(CO)4* → Ta(CO)4* + cyclo[CCHCHCHCH]*, on the clean faces of conductors", "what_changes": "the face", "about": "These values are gathered from the members' own records, and the series may have further members that aren't given here. A pair of members is compared in the methods that have both. The methods disagree on it if two put it in opposite orders, each by more than any stated margin, and it's otherwise too close to tell if one is within that margin. Signs are counted likewise. A percentage is null where the mean size is within the margin. Agreement between methods doesn't show that they're right.", "quantities": [{"quantity": "the reaction's energy, in eV", "methods_and_checks": ["Plane-wave PAW DFT. rev-vdW-DF2 made the structures and vibrations, from starts that learned potentials proposed, and r²SCAN+rVV10, optB88-vdW and RPBE are single points on those structures. optB88-vdW is close kin to rev-vdW-DF2, so their agreement shows little, and RPBE has no dispersion, so it binds large fragments too weakly. A star marks what is adsorbed. Each fragment is alone in its cell on a clean face, where a film that grows is crowded and rough. Energies are electronic, with no zero-point energy unless they say so. Against 9 binding energies of H, O and small molecules on Ru, Rh and Ir, derived from measurements, the mean absolute error was 0.33 eV (29% of the mean size) in rev-vdW-DF2, 0.49 (43%) in r²SCAN+rVV10, 0.33 (29%) in optB88-vdW and 0.29 (25%) in RPBE. In rev-vdW-DF2, all of them were too strong. RPBE's error is mostly that of NH₃ and two alkanes, which it binds too weakly or not at all. In rev-vdW-DF2, 7 differences between them of over 0.2 eV (0.61 on average) were 25% off, and 100% had the right sign. So rev-vdW-DF2 missed our pass mark (0.2 eV and 25%, with differences under 50% off and 85% right in sign). Trends between faces are barely tested. No measured case had a halogen, a precursor or a large ligand, or was on Mo or a compound. In all 26 whole reactions that were checked against tabulated enthalpies (of metal halides, carbonyls and RuO₄), all four methods put the way from the gaseous precursor to the film too far uphill, by a mean 1.6 to 1.9 eV a molecule (47% to 57% of the mean size). Their spread doesn't show this error, and how it's shared among the steps is unknown."], "members": [{"member": "Al₃Ta(110)", "rev-vdW-DF2": 0.06, "r²SCAN+rVV10": 0.16, "optB88-vdW": 0.07, "RPBE": -0.34}, {"member": "TaSi₂(10-12)", "note": "Ta(cyclo[CCHCHCHCH])(CO)4* moves an atom of the slab by 0.98 Å, so it doesn't simply lie on the face as that was cut. Ta(CO)4* moves an atom of the slab by 1.29 Å, so it doesn't simply lie on the face as that was cut.", "rev-vdW-DF2": -0.34, "r²SCAN+rVV10": -0.3, "optB88-vdW": -0.28, "RPBE": -0.81}, {"member": "ε-TaN(10-11)", "note": "Ta(cyclo[CCHCHCHCH])(CO)4* has a ring that lies on the slab, and holds its Ta by only one carbon, so it's well on the way to splitting.", "rev-vdW-DF2": -1.35, "r²SCAN+rVV10": -1.45, "optB88-vdW": -1.34, "RPBE": -1.53}], "agreement": {"margin": 0.05, "all methods but RPBE": {"on_each_member's_sign": {"agree": 3, "disagree": 0}, "on_each_pair's_order": {"agree": 3, "disagree": 0}}, "all methods": {"on_each_member's_sign": {"agree": 2, "disagree": 1}, "on_each_pair's_order": {"agree": 3, "disagree": 0}}, "r²SCAN+rVV10 against rev-vdW-DF2": {"on_each_member's_sign": {"agree": 3, "disagree": 0}, "on_each_pair's_order": {"agree": 3, "disagree": 0}, "mean_difference": 0.0133, "mean_absolute_difference_as_percent_of_the_mean_size": 13.7, "mean_absolute_difference_in_changes_between_members_as_percent_of_their_mean_size": 14.2}, "optB88-vdW against rev-vdW-DF2": {"on_each_member's_sign": {"agree": 3, "disagree": 0}, "on_each_pair's_order": {"agree": 3, "disagree": 0}, "mean_difference": 0.0267, "mean_absolute_difference_as_percent_of_the_mean_size": 4.6, "mean_absolute_difference_in_changes_between_members_as_percent_of_their_mean_size": 3.5}, "RPBE against rev-vdW-DF2": {"on_each_member's_sign": {"agree": 2, "disagree": 1}, "on_each_pair's_order": {"agree": 3, "disagree": 0}, "mean_difference": -0.35, "mean_absolute_difference_as_percent_of_the_mean_size": 60.0, "mean_absolute_difference_in_changes_between_members_as_percent_of_their_mean_size": 20.6}}}, {"quantity": "the barrier, as the rise from the reactants to the highest of them, the top and the products, in eV", "methods_and_checks": ["Plane-wave PAW DFT. rev-vdW-DF2 made the structures and vibrations, from starts that learned potentials proposed, and r²SCAN+rVV10, optB88-vdW and RPBE are single points on those structures. optB88-vdW is close kin to rev-vdW-DF2, so their agreement shows little, and RPBE has no dispersion, so it binds large fragments too weakly. A star marks what is adsorbed. Each fragment is alone in its cell on a clean face, where a film that grows is crowded and rough. Energies are electronic, with no zero-point energy unless they say so. Against 15 barriers of small molecules on Ru, Rh, Ir and NiAl, derived from measurements (three are those of functionals that match molecular beams, one of them RPBE), the mean absolute error was 0.41 eV (46% of the mean size) in rev-vdW-DF2, 0.50 (55%) in r²SCAN+rVV10, 0.35 (39%) in optB88-vdW and 0.16 (18%) in RPBE. On average rev-vdW-DF2 put the 7 from the gas 0.56 eV (77%) too low, the 5 splittings on the surface 0.29 eV (31%) too low and the 3 recombinations 0.28 eV (22%) too high. In rev-vdW-DF2, 29 differences between them of over 0.2 eV (0.87 on average) were 58% off, and 86% had the right sign. So rev-vdW-DF2 missed our pass mark (0.2 eV and 25%, with differences under 50% off and 85% right in sign). RPBE met it. Trends between faces are barely tested. No measured case had a halogen, a precursor or a large ligand, or was on Mo or a silicide. In all 26 whole reactions that were checked against tabulated enthalpies (of metal halides, carbonyls and RuO₄), all four methods put the way from the gaseous precursor to the film too far uphill, by a mean 1.6 to 1.9 eV a molecule (47% to 57% of the mean size). Their spread doesn't show this error, and how it's shared among the steps is unknown."], "members": [{"member": "Al₃Ta(110)", "rev-vdW-DF2": 0.33, "r²SCAN+rVV10": 0.38, "optB88-vdW": 0.31, "RPBE": 0.15}, {"member": "TaSi₂(10-12)", "note": "Ta(cyclo[CCHCHCHCH])(CO)4* moves an atom of the slab by 0.98 Å, so it doesn't simply lie on the face as that was cut. Ta(CO)4* moves an atom of the slab by 1.29 Å, so it doesn't simply lie on the face as that was cut. ", "rev-vdW-DF2": 0.98, "r²SCAN+rVV10": 1.06, "optB88-vdW": 1.0, "RPBE": 0.3}, {"member": "ε-TaN(10-11)", "note": "Ta(cyclo[CCHCHCHCH])(CO)4* has a ring that lies on the slab, and holds its Ta by only one carbon, so it's well on the way to splitting.", "rev-vdW-DF2": 0.43, "r²SCAN+rVV10": 0.5, "optB88-vdW": 0.52, "RPBE": 0.51}], "agreement": {"margin": 0.05, "all methods but RPBE": {"on_each_member's_sign": {"agree": 3, "disagree": 0}, "on_each_pair's_order": {"agree": 3, "disagree": 0}}, "all methods": {"on_each_member's_sign": {"agree": 3, "disagree": 0}, "on_each_pair's_order": {"agree": 2, "disagree": 1}}, "r²SCAN+rVV10 against rev-vdW-DF2": {"on_each_member's_sign": {"agree": 3, "disagree": 0}, "on_each_pair's_order": {"agree": 3, "disagree": 0}, "mean_difference": 0.0667, "mean_absolute_difference_as_percent_of_the_mean_size": 11.5, "mean_absolute_difference_in_changes_between_members_as_percent_of_their_mean_size": 4.6}, "optB88-vdW against rev-vdW-DF2": {"on_each_member's_sign": {"agree": 3, "disagree": 0}, "on_each_pair's_order": {"agree": 3, "disagree": 0}, "mean_difference": 0.03, "mean_absolute_difference_as_percent_of_the_mean_size": 7.5, "mean_absolute_difference_in_changes_between_members_as_percent_of_their_mean_size": 16.9}, "RPBE against rev-vdW-DF2": {"on_each_member's_sign": {"agree": 3, "disagree": 0}, "on_each_pair's_order": {"agree": 2, "disagree": 1}, "mean_difference": -0.26, "mean_absolute_difference_as_percent_of_the_mean_size": 54.0, "mean_absolute_difference_in_changes_between_members_as_percent_of_their_mean_size": 116.9}}}]}